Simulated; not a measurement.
{"formula": "Rb3MnH8", "space_group": "P6_3mc", "property": "magnetocrystalline anisotropy and orbital moments", "method": {"name": "r²SCAN with spin–orbit coupling, in the projected form, by second variation", "program": "dft", "known_error": "Our tests hardly cover such a crystal, and so don't give its error. r²SCAN has no unique form for spins that can tilt. On 60 random magnets with small cells, in the DFT code but with older PAW data and coarser k-meshes, the spin–orbit part in its multicollinear form, which we trust less, differed from the projected form's by a median of 21%, and had the other sign for 6. In the projected form, second variation came within 10% of self-consistent runs for 56 of the 58 of those that had both."}, "notes": ["The anisotropy is for 0 K, and includes the dipolar energy. We haven't tested the orbital moments against measurements.", "An element's sites are numbered as they come in the structure.", "The remaining notes are on the crystal's structure and ground state.", "r²SCAN can choose the wrong magnetic order, or give one to a crystal that really has none."], "caution": "Some of these results are doubtful; see the notes after them.", "values": {"anisotropy_constant_MJ_per_m3": -0.057, "anisotropy_energy_meV_per_magnetic_atom": -0.067, "easy_plane_at_right_angles_to": "c", "direction_is_clear_of_the_known_error": null, "spin_magnetisation_T": 0.12, "orbital_moments_μB": {"spins along c": {"Mn": 0.001}, "spins along a": {"Mn": 0.003}}}, "structure": {"cell": {"a": 8.127, "c": 6.593}, "sites": [["Rb", "6c", 0.1681, 0.8319, 0], ["Mn", "2b", "1/3", "2/3", 0.4916], ["H", "2a", 0, 0, 0.2498], ["H", "2b", "1/3", "2/3", 0.7284], ["H", "6c", 0.2239, 0.7761, 0.5545], ["H", "6c", 0.4185, 0.5815, 0.3308]], "relaxed_in": "r²SCAN", "starting_structure": "a calculated one from the Alexandria database"}, "ground_state": {"method": "r²SCAN", "program": "dft", "energy_above_hull_meV_per_atom": 35, "magnetic_order": "ferromagnetic"}, "notes_on_the_results": {"notes": ["These values may be far off, even in sign, since it is an insulator whose Mn has 2 of one spin's d orbitals, and none of the other's, over 80% full.", "Spin–orbit coupling is added to the collinear state by second variation. In r²SCAN the spin moments within atomic spheres are Mn 1.58, H2 −0.04 μB. Without spin–orbit coupling, and on a rough k-mesh, the gap is about 2.2 eV.", "The spins come out lying in the plane at right angles to c. Along c they cost 0.067 meV per magnetic atom more, so K = −0.057 MJ/m³, to within about 0.001 from the k-points and their smearing. In our tests on insulators semilocal functionals have missed by as much as this K, so which direction is easiest is in some doubt.", "In meV per magnetic atom, the energy along a less that along c is made of −0.062 from spin–orbit coupling in second variation and −0.004 from the dipolar fields between the atoms (without a sample's shape). Half the change in each element's spin–orbit energy is Rb −0.001, Mn −0.062, H +0.000. That splits what two elements cause together equally between them, and would add up to the first part if second order were exact.", "Orbital moments are means over a site's atoms, projected on orthogonalised (Löwdin) atomic orbitals, in second variation, and positive where parallel to the atom's spin.", "The anisotropy field 2|K|/M would be 1.16 T, but no field, magnetic hardness or energy product is given as a value where μ₀M is under 0.2 T.", "The dipolar part is summed over the spin density of the run without spin–orbit coupling. It leaves out each atom's field on itself, taking an atom to be all the points that lie nearest to it. With touching spheres as the atoms, it would be −0.010 meV per magnetic atom, in place of −0.004.", "In its projected form, r²SCAN sees the spin density only along the direction that is being tested, so a tilt of the spins away from that direction has no exchange field.", "The finest k-mesh has 288 points, with a smearing of 0.05 eV. The directions are compared by their free energies at that smearing. The PAW data and the cutoff, of 561 eV, are the defaults of the DFT code.", "The remaining notes are on the crystal's structure and ground state.", "Without a U, the gap in r²SCAN of a compound with moments on an open d shell can be several times too narrow."]}, "run_times": {"this_property": ["r²SCAN single point (24 atoms, 36 k-points, spin-polarised): 36 s on 4 vCPUs (Intel Xeon).", "NumPy and SciPy, dipolar sum over the spin density: 49 s on 4 vCPUs (Intel Xeon).", "r²SCAN single point with force-theorem magnetic anisotropy, continued from the converged state (24 atoms, 36 k-points, 288-point k-mesh for the non-self-consistent bands, spin-polarised): 4.9 min on 4 vCPUs (Intel Xeon).", "Together these used 25 vCPU-minutes."]}}